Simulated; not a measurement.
{"formula": "LaCuGaGe2", "space_group": "I-4m2", "property": "relaxed structure and formation energy", "method": {"name": "r²SCAN", "program": "dft", "known_error": "On alloys and other crystals with few anions or none in our tests, it missed measured formation enthalpies by 0.05 eV per atom and volumes by 1.5% on average. Its competing phases and elements may have used any of our builds. Put on one zero, their energies agreed within 0.13 meV per atom in nine of ten, but about one magnetic run in fifty ended in another state."}, "notes": ["The hull is built from a list of measured and predicted phases of these elements, in the same method. Most of those were relaxed by a learned potential and then loosely by DFT, which in a few left the potential's cell as it was.", "In our tests the cohesive energies of 22 transition metals missed by 0.4 eV per atom on average, and a compound carries its elements' errors in proportion.", "The states at the Fermi level are averaged over about 0.1 eV.", "The formation energy is relative to double hcp La, fcc Cu, α-Ga and diamond Ge.", "Our list of phases has no other structure of this formula, so none was compared."], "values": {"formation_energy_eV_per_atom": -0.472, "energy_above_hull_meV_per_atom": 99, "cohesive_energy_eV_per_atom": 4.16, "band_gap_eV": 0.0, "states_at_fermi_level_per_eV_per_atom": 0.42, "unenhanced_sommerfeld_coefficient_mJ_per_K2_per_mol_of_atoms": 0.99, "density_g_per_cm3": 7.12, "volume_Å3_per_atom": 19.48, "magnetic_order": "none", "dimensions_of_bonding": 3, "is_polar": false, "nearest_neighbours_Å": {"Cu–Ge": 2.55, "Ga–Ge": 2.55, "La–Ge": 3.23}, "neighbours": {"La": "8 Ge at 3.23 Å, 4 Cu at 3.51 Å and 4 Ga at 3.51 Å", "Cu": "4 Ge at 2.55 Å, 4 Ga at 2.93 Å and 4 La at 3.51 Å", "Ga": "4 Ge at 2.55 Å, 4 Cu at 2.93 Å and 4 La at 3.51 Å", "Ge": "2 Cu at 2.55 Å, 2 Ga at 2.55 Å, 1 Ge at 2.70 Å and 4 La at 3.23 Å"}, "lowest_mixture_of_other_formulas": [{"formula": "LaCu2Ge2", "space_group": "I4/mmm", "share_of_atoms": 0.455, "formation_energy_eV_per_atom": -0.601, "structure_is_from": "the Materials Project"}, {"formula": "LaGaGe", "space_group": "P3m1", "share_of_atoms": 0.273, "formation_energy_eV_per_atom": -0.86, "structure_is_from": "Alexandria"}, {"formula": "LaCuGa6", "space_group": "P4/mmm", "share_of_atoms": 0.145, "formation_energy_eV_per_atom": -0.433, "structure_is_from": "Alexandria"}, {"formula": "Ge", "share_of_atoms": 0.127}], "energy_above_that_mixture_meV_per_atom": 99}, "structure": {"cell": {"a": 4.15, "c": 11.314}, "sites": [["La", "2a", 0, 0, 0], ["Cu", "2c", 0, 0.5, 0.25], ["Ga", "2d", 0, 0.5, 0.75], ["Ge", "4e", 0, 0, 0.3808]], "relaxed_in": "r²SCAN", "before_relaxation": {"source": "a calculated one from the Alexandria database", "space_group": "I-4m2", "cell": {"a": 4.161, "c": 11.478}, "sites": [["La", "2a", 0, 0, 0], ["Cu", "2c", 0, 0.5, 0.25], ["Ga", "2d", 0, 0.5, 0.75], ["Ge", "4e", 0, 0, 0.3834]]}}, "notes_on_the_results": {"notes": ["DFT reaches this structure both by itself and after a learned potential has taken the relaxation's first steps. No distortion of lower symmetry was looked for, except any that an order of spins or orbitals brings, so the crystal may be unstable against one.", "No lower state came from starting with parallel or opposed spins."]}, "run_times": {"relaxation_and_ground_state": ["The learned potential PET-MAD, first guess at the structure, which DFT may not use (5 atoms): 9 s on 4 vCPUs (Intel Xeon).", "r²SCAN single point, 11 runs: from 4 s (5 atoms, 392 k-points, light settings) to 36 s (10 atoms, 196 k-points, spin-polarised, light settings) on 4 vCPUs, summing to 2.7 min.", "r²SCAN single point (10 atoms, 288 k-points, spin-polarised, light settings): 32 s on 16 vCPUs (Intel Xeon).", "r²SCAN relaxation, 3 runs (5 atoms): from 12 s (147 k-points, 4 steps) to 24 s (400 k-points, 6 steps) on 4 vCPUs (Intel Xeon), summing to 50 s.", "r²SCAN single point with band energies (5 atoms, 512 k-points, bands at 187 k-points): 21 s on 4 vCPUs (AMD EPYC).", "Together these used 25 vCPU-minutes."]}}